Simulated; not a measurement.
{"formula": "La2Rh3PdSi4", "space_group": "P-4m2", "property": "electric field gradients and quadrupole couplings", "method": {"name": "r²SCAN", "program": "our DFT code", "known_error": "In our tests on 74 crystals, 83 quadrupole couplings of various elements lay typically 10% from the measured ones, and within 25% four times in five, though small ones can be far off."}, "notes": ["The gradients are for atoms at rest. Vzz is the tensor's principal value of largest size. A coupling is the size of eQVzz/h, for the isotope's tabulated quadrupole moment Q (Stone, IAEA, INDC(NDS)-0833, 2021). A site's number counts its element's sites in the structure's order.", "The gradient at Pd is what is left of large parts that cancel. In our repeats of gradients over 0.3 × 10²¹ V/m² that passed our other checks, our DFT code's and VASP's sizes differed by over a quarter at 3 of 36 sites of Pd and 12 of 55 of Pt."], "caution": "Some of these results are doubtful; see the notes after them.", "structure": {"cell": {"a": 4.229, "c": 9.932}, "sites": [["La", "2g", 0, 0.5, 0.2579], ["Rh", "1a", 0, 0, 0], ["Rh", "2g", 0, 0.5, 0.6237], ["Pd", "1b", 0.5, 0.5, 0], ["Si", "1c", 0.5, 0.5, 0.5], ["Si", "1d", 0, 0, 0.5], ["Si", "2g", 0, 0.5, 0.8697]], "relaxed_in": "r²SCAN", "starting_structure": "a calculated one from the Alexandria database"}, "values": {"sites": {"La": {"Vzz_1e21_V_per_m2": 5.52, "asymmetry": 0.24, "Vzz_axis": "along c", "isotope": "139La", "quadrupole_coupling_size_MHz": 27.5, "highest_NQR_line_MHz": 5.86}, "Rh1": {"Vzz_1e21_V_per_m2": -1.02, "asymmetry": 0.0}, "Rh2": {"Vzz_1e21_V_per_m2": 1.01, "asymmetry": 0.88}, "Pd": {"Vzz_1e21_V_per_m2": 4.34, "asymmetry": 0.0, "isotope": "105Pd", "quadrupole_coupling_size_MHz": 69.2, "highest_NQR_line_MHz": 20.8}, "Si1": {"Vzz_1e21_V_per_m2": -2.96, "asymmetry": 0.0}, "Si2": {"Vzz_1e21_V_per_m2": -3.04, "asymmetry": 0.0}, "Si3": {"Vzz_1e21_V_per_m2": -1.32, "asymmetry": 0.85}}}, "ground_state": {"method": "r²SCAN", "program": "our DFT code", "energy_above_hull_meV_per_atom": 63, "magnetic_order": "none"}, "notes_on_the_results": {"notes": ["At Rh1, Rh2, Pd, Si1, Si2 and Si3, a coarser mesh of k-points may change the gradient by up to a quarter, or by 0.04 × 10²¹ V/m² where it is small.", "Where the asymmetry is near 1, Vzz's sign and axis say little."]}, "run_times": {"this_property": ["Our DFT code, r²SCAN single point with electric field gradients (10 atoms, 2,250 k-points): 27 s on 16 vCPUs (AMD EPYC).", "Our DFT code, r²SCAN single point with electric field gradients (10 atoms, 1,024 k-points): 42 s on 4 vCPUs (AMD EPYC).", "Together these used 10 vCPU-minutes."]}}